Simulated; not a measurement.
{"material": "amorphous Y₀.₉La₀.₁O₁.₅ on GaN", "family": "amorphous insulators on GaN and silicon carbide", "design": {"channel": "GaN", "host": "Y", "guest": "La", "share": 0.1, "nitrogen": 0}, "what": "one periodic stack of amorphous Y₀.₉La₀.₁O₁.₅ and GaN(0001), with two interfaces", "formula": "Ga120La4Y36H18N120O69", "method": "Quenched from the melt with the learned potential PET-MAD, and partly relaxed in r²SCAN with the channel's inner planes held. The barriers use this stack's line-up, HSE06 edges for the channel, and dielectric-dependent PBE0 edges for the vibrating glass. The channel is two mirrored halves, whose backs are capped with hydrogen and face each other across a gap.", "check_against_measurements": {"summary": "Barriers for holes were compared with 18 photoemission values from three groups, mostly of simple oxides on GaN. A change of insulator within one group's values was 0.63 eV off, against 1.03 eV for predicting no change, but among the metal oxides alone it was hardly better than predicting no change. Barriers for electrons failed the same check (1.6 eV off, no better than no change), and oxynitrides, the interface's own dipole and the other properties are unchecked.", "properties": {"barrier for holes": {"bar": "missed, with an error in a change of 0.63 eV, where 0.5 was allowed and predicting no change gives 1.03", "least_change_taken_as_resolved": "0.65 eV"}}, "failed": {"barrier for electrons": "an error in a change of 1.63 eV, against a bar of 0.50 and 1.60 for predicting no change"}}, "known_limit": "Against 12 measured cases on GaN and SiC, ten of this method's conduction edges were within about 0.8 eV, as often high as low. MgO's was about 3 eV too low, and that of an oxide of Al and Ti 1.5 eV too high. So a change in the barrier for electrons between insulators was no better than predicting none.", "caveats": ["By our own rule, a cell is partly crystallised if its cations' strongest Bragg peak is over half a perfect crystal's. Glassy ones have 0.15 to 0.4 of it, and some lie between.", "The hybrid's gaps of these glasses can miss those of real films by about 2 eV either way. Silica's is 9.9 eV against a measured 8.9 (Afanas'ev and Stesmans, 2000), and MgO's barriers on GaN are 2.3 eV for holes and 0.1 for electrons, against a measured 1.2 and 2.8 (Supardan and colleagues, 2019)."], "quench_ps": 13.8, "partly_crystallised": false, "strongest_bragg_peak_of_the_cations": 0.391, "barriers_ev": {"electrons": 1.307, "holes": 1.101}, "r2scan_gap_at_one_k_point_ev": 2.265, "largest_force_left_ev_angstrom": 0.074, "structure_from_learned_potential": {"lattice_angstrom": [[9.567, 5.524, 0.0], [-9.567, 5.524, 0.0], [0.0, 0.0, 46.219]], "sites_fractional": [["Ga", 0.992, 0.5034, 0.6081], ["Ga", 0.1661, 0.834, 0.5986], ["Ga", 0.0008, 0.0078, 0.6105], ["Ga", 0.1644, 0.3443, 0.6091], ["Ga", 0.331, 0.6678, 0.6094], ["Ga", 0.3294, 0.1669, 0.609], ["Ga", 0.4934, 0.4876, 0.6051], ["Ga", 0.6554, 0.825, 0.6092], ["Ga", 0.5027, 0.0036, 0.6091], ["Ga", 0.6621, 0.3318, 0.6064], ["Ga", 0.8303, 0.6705, 0.6074], ["Ga", 0.8372, 0.1692, 0.6045], ["N", 0.165, 0.6656, 0.5933], ["N", 0.3351, 0.0011, 0.5933], ["N", 0.1647, 0.1734, 0.5952], ["N", 0.3325, 0.5047, 0.5935], ["N", 0.4953, 0.8341, 0.5944], ["N", 0.4952, 0.3229, 0.5913], ["N", 0.6599, 0.6623, 0.5936], ["N", 0.8284, 0.9927, 0.5944], ["N", 0.6661, 0.1664, 0.5931], ["N", 0.8269, 0.5025, 0.593], ["N", 0.9998, 0.8391, 0.5941], ["N", 0.0012, 0.343, 0.5924], ["Ga", 0.1668, 0.664, 0.5503], ["Ga", 0.3365, 0.0028, 0.5504], ["Ga", 0.1665, 0.1681, 0.5522], ["Ga", 0.3327, 0.5004, 0.5513], ["Ga", 0.4995, 0.8334, 0.5518], ["Ga", 0.4996, 0.3317, 0.5502], ["Ga", 0.6654, 0.6663, 0.5512], ["Ga", 0.8325, 0.998, 0.5517], ["Ga", 0.6664, 0.1666, 0.5509], ["Ga", 0.8325, 0.5, 0.551], ["Ga", 0.9977, 0.8343, 0.5505], ["Ga", 0.0012, 0.3352, 0.5507], ["N", 0.0, 0.5, 0.537], ["N", 0.1667, 0.8333, 0.537], ["N", 0.0, 0.0, 0.537], ["N", 0.1667, 0.3333, 0.537], ["N", 0.3333, 0.6667, 0.537], ["N", 0.3333, 0.1667, 0.537], ["N", 0.5, 0.5, 0.537], ["N", 0.6667, 0.8333, 0.537], ["N", 0.5, 0.0, 0.537], ["N", 0.6667, 0.3333, 0.537], ["N", 0.8333, 0.6667, 0.537], ["N", 0.8333, 0.1667, 0.537], ["Ga", 0.0, 0.5, 0.4947], ["Ga", 0.1667, 0.8333, 0.4947], ["Ga", 0.0, 0.0, 0.4947], ["Ga", 0.1667, 0.3333, 0.4947], ["Ga", 0.3333, 0.6667, 0.4947], ["Ga", 0.3333, 0.1667, 0.4947], ["Ga", 0.5, 0.5, 0.4947], ["Ga", 0.6667, 0.8333, 0.4947], ["Ga", 0.5, 0.0, 0.4947], ["Ga", 0.6667, 0.3333, 0.4947], ["Ga", 0.8333, 0.6667, 0.4947], ["Ga", 0.8333, 0.1667, 0.4947], ["N", 0.1667, 0.6667, 0.4808], ["N", 0.3333, 1.0, 0.4808], ["N", 0.1667, 0.1667, 0.4808], ["N", 0.3333, 0.5, 0.4808], ["N", 0.5, 0.8333, 0.4808], ["N", 0.5, 0.3333, 0.4808], ["N", 0.6667, 0.6667, 0.4808], ["N", 0.8333, 1.0, 0.4808], ["N", 0.6667, 0.1667, 0.4808], ["N", 0.8333, 0.5, 0.4808], ["N", 0.0, 0.8333, 0.4808], ["N", 1.0, 0.3333, 0.4808], ["Ga", 0.1667, 0.6667, 0.4385], ["Ga", 0.3333, 1.0, 0.4385], ["Ga", 0.1667, 0.1667, 0.4385], ["Ga", 0.3333, 0.5, 0.4385], ["Ga", 0.5, 0.8333, 0.4385], ["Ga", 0.5, 0.3333, 0.4385], ["Ga", 0.6667, 0.6667, 0.4385], ["Ga", 0.8333, 1.0, 0.4385], ["Ga", 0.6667, 0.1667, 0.4385], ["Ga", 0.8333, 0.5, 0.4385], ["Ga", 0.0, 0.8333, 0.4385], ["Ga", 1.0, 0.3333, 0.4385], ["N", 0.0, 0.5, 0.4246], ["N", 0.1667, 0.8333, 0.4246], ["N", 0.0, 0.0, 0.4246], ["N", 0.1667, 0.3333, 0.4246], ["N", 0.3333, 0.6667, 0.4246], ["N", 0.3333, 0.1667, 0.4246], ["N", 0.5, 0.5, 0.4246], ["N", 0.6667, 0.8333, 0.4246], ["N", 0.5, 0.0, 0.4246], ["N", 0.6667, 0.3333, 0.4246], ["N", 0.8333, 0.6667, 0.4246], ["N", 0.8333, 0.1667, 0.4246], ["Ga", 0.0, 0.5, 0.3823], ["Ga", 0.1667, 0.8333, 0.3823], ["Ga", 0.0, 0.0, 0.3823], ["Ga", 0.1667, 0.3333, 0.3823], ["Ga", 0.3333, 0.6667, 0.3823], ["Ga", 0.3333, 0.1667, 0.3823], ["Ga", 0.5, 0.5, 0.3823], ["Ga", 0.6667, 0.8333, 0.3823], ["Ga", 0.5, 0.0, 0.3823], ["Ga", 0.6667, 0.3333, 0.3823], ["Ga", 0.8333, 0.6667, 0.3823], ["Ga", 0.8333, 0.1667, 0.3823], ["N", 0.1667, 0.6667, 0.3684], ["N", 0.3333, 1.0, 0.3684], ["N", 0.1667, 0.1667, 0.3684], ["N", 0.3333, 0.5, 0.3684], ["N", 0.5, 0.8333, 0.3684], ["N", 0.5, 0.3333, 0.3684], ["N", 0.6667, 0.6667, 0.3684], ["N", 0.8333, 1.0, 0.3684], ["N", 0.6667, 0.1667, 0.3684], ["N", 0.8333, 0.5, 0.3684], ["N", 0.0, 0.8333, 0.3684], ["N", 1.0, 0.3333, 0.3684], ["H", 0.3333, 1.0, 0.3464], ["H", 0.1667, 0.1667, 0.3464], ["H", 0.3333, 0.5, 0.3464], ["H", 0.5, 0.8333, 0.3464], ["H", 0.6667, 0.6667, 0.3464], ["H", 0.6667, 0.1667, 0.3464], ["H", 0.8333, 0.5, 0.3464], ["H", 0.0, 0.8333, 0.3464], ["H", 1.0, 0.3333, 0.3464], ["Ga", 0.995, 0.4909, 0.9986], ["Ga", 0.1826, 0.8259, 0.9993], ["Ga", 0.0044, 0.9986, 0.0074], ["Ga", 0.166, 0.3351, 1.0], ["Ga", 0.3247, 0.6651, 0.0068], ["Ga", 0.3392, 0.1671, 0.9958], ["Ga", 0.5024, 0.499, 0.9989], ["Ga", 0.6624, 0.8238, 0.9997], ["Ga", 0.5038, 0.0035, 0.0005], ["Ga", 0.6692, 0.339, 0.9974], ["Ga", 0.8432, 0.6714, 0.9992], ["Ga", 0.8341, 0.1576, 0.997], ["N", 0.1555, 0.6538, 0.0169], ["N", 0.336, 0.0015, 0.0132], ["N", 0.1715, 0.1685, 0.0129], ["N", 0.3354, 0.5012, 0.014], ["N", 0.498, 0.8315, 0.0142], ["N", 0.5001, 0.3315, 0.0133], ["N", 0.6713, 0.6639, 0.0138], ["N", 0.8317, 0.9915, 0.0138], ["N", 0.6733, 0.1702, 0.0122], ["N", 0.835, 0.5012, 0.0132], ["N", 0.0141, 0.835, 0.0133], ["N", 0.9957, 0.3251, 0.0136], ["Ga", 0.1636, 0.6647, 0.0579], ["Ga", 0.3335, 0.001, 0.0555], ["Ga", 0.1701, 0.169, 0.0563], ["Ga", 0.3342, 0.4991, 0.0567], ["Ga", 0.5009, 0.8345, 0.0569], ["Ga", 0.5005, 0.3328, 0.0552], ["Ga", 0.6672, 0.6657, 0.0557], ["Ga", 0.8315, 0.9998, 0.0566], ["Ga", 0.6686, 0.1687, 0.0551], ["Ga", 0.8333, 0.4995, 0.0554], ["Ga", 0.0015, 0.8312, 0.0566], ["Ga", 0.9989, 0.3325, 0.0555], ["N", 0.0, 0.5, 0.07], ["N", 0.1667, 0.8333, 0.07], ["N", 0.0, 0.0, 0.07], ["N", 0.1667, 0.3333, 0.07], ["N", 0.3333, 0.6667, 0.07], ["N", 0.3333, 0.1667, 0.07], ["N", 0.5, 0.5, 0.07], ["N", 0.6667, 0.8333, 0.07], ["N", 0.5, 0.0, 0.07], ["N", 0.6667, 0.3333, 0.07], ["N", 0.8333, 0.6667, 0.07], ["N", 0.8333, 0.1667, 0.07], ["Ga", 0.0, 0.5, 0.1124], ["Ga", 0.1667, 0.8333, 0.1124], ["Ga", 0.0, 0.0, 0.1124], ["Ga", 0.1667, 0.3333, 0.1124], ["Ga", 0.3333, 0.6667, 0.1124], ["Ga", 0.3333, 0.1667, 0.1124], ["Ga", 0.5, 0.5, 0.1124], ["Ga", 0.6667, 0.8333, 0.1124], ["Ga", 0.5, 0.0, 0.1124], ["Ga", 0.6667, 0.3333, 0.1124], ["Ga", 0.8333, 0.6667, 0.1124], ["Ga", 0.8333, 0.1667, 0.1124], ["N", 0.1667, 0.6667, 0.1262], ["N", 0.3333, 1.0, 0.1262], ["N", 0.1667, 0.1667, 0.1262], ["N", 0.3333, 0.5, 0.1262], ["N", 0.5, 0.8333, 0.1262], ["N", 0.5, 0.3333, 0.1262], ["N", 0.6667, 0.6667, 0.1262], ["N", 0.8333, 1.0, 0.1262], ["N", 0.6667, 0.1667, 0.1262], ["N", 0.8333, 0.5, 0.1262], ["N", 0.0, 0.8333, 0.1262], ["N", 1.0, 0.3333, 0.1262], ["Ga", 0.1667, 0.6667, 0.1686], ["Ga", 0.3333, 1.0, 0.1686], ["Ga", 0.1667, 0.1667, 0.1686], ["Ga", 0.3333, 0.5, 0.1686], ["Ga", 0.5, 0.8333, 0.1686], ["Ga", 0.5, 0.3333, 0.1686], ["Ga", 0.6667, 0.6667, 0.1686], ["Ga", 0.8333, 1.0, 0.1686], ["Ga", 0.6667, 0.1667, 0.1686], ["Ga", 0.8333, 0.5, 0.1686], ["Ga", 0.0, 0.8333, 0.1686], ["Ga", 1.0, 0.3333, 0.1686], ["N", 0.0, 0.5, 0.1824], ["N", 0.1667, 0.8333, 0.1824], ["N", 0.0, 0.0, 0.1824], ["N", 0.1667, 0.3333, 0.1824], ["N", 0.3333, 0.6667, 0.1824], ["N", 0.3333, 0.1667, 0.1824], ["N", 0.5, 0.5, 0.1824], ["N", 0.6667, 0.8333, 0.1824], ["N", 0.5, 0.0, 0.1824], ["N", 0.6667, 0.3333, 0.1824], ["N", 0.8333, 0.6667, 0.1824], ["N", 0.8333, 0.1667, 0.1824], ["Ga", 0.0, 0.5, 0.2248], ["Ga", 0.1667, 0.8333, 0.2248], ["Ga", 0.0, 0.0, 0.2248], ["Ga", 0.1667, 0.3333, 0.2248], ["Ga", 0.3333, 0.6667, 0.2248], ["Ga", 0.3333, 0.1667, 0.2248], ["Ga", 0.5, 0.5, 0.2248], ["Ga", 0.6667, 0.8333, 0.2248], ["Ga", 0.5, 0.0, 0.2248], ["Ga", 0.6667, 0.3333, 0.2248], ["Ga", 0.8333, 0.6667, 0.2248], ["Ga", 0.8333, 0.1667, 0.2248], ["N", 0.1667, 0.6667, 0.2386], ["N", 0.3333, 1.0, 0.2386], ["N", 0.1667, 0.1667, 0.2386], ["N", 0.3333, 0.5, 0.2386], ["N", 0.5, 0.8333, 0.2386], ["N", 0.5, 0.3333, 0.2386], ["N", 0.6667, 0.6667, 0.2386], ["N", 0.8333, 1.0, 0.2386], ["N", 0.6667, 0.1667, 0.2386], ["N", 0.8333, 0.5, 0.2386], ["N", 0.0, 0.8333, 0.2386], ["N", 1.0, 0.3333, 0.2386], ["H", 0.3333, 1.0, 0.2607], ["H", 0.1667, 0.1667, 0.2607], ["H", 0.3333, 0.5, 0.2607], ["H", 0.5, 0.8333, 0.2607], ["H", 0.6667, 0.6667, 0.2607], ["H", 0.6667, 0.1667, 0.2607], ["H", 0.8333, 0.5, 0.2607], ["H", 0.0, 0.8333, 0.2607], ["H", 1.0, 0.3333, 0.2607], ["O", 0.117, 0.3376, 0.7866], ["O", 0.7643, 0.0249, 0.8162], ["Y", 0.5042, 0.5892, 0.8058], ["La", 0.4789, 0.9033, 0.8069], ["Y", 0.1053, 0.573, 0.6812], ["Y", 0.7816, 0.5238, 0.6725], ["O", 0.5224, 0.3973, 0.814], ["O", 0.379, 0.0423, 0.8262], ["Y", 0.6996, 0.5652, 0.9356], ["Y", 0.8407, 0.8792, 0.8044], ["Y", 0.4835, 0.8455, 0.6776], ["O", 0.9628, 0.747, 0.7841], ["O", 0.172, 0.3526, 0.961], ["O", 0.0917, 0.8602, 0.8879], ["O", 0.3217, 0.0964, 0.7094], ["O", 0.7125, 0.238, 0.8396], ["O", 0.672, 0.3627, 0.9578], ["O", 0.7283, 0.7819, 0.718], ["O", 0.7062, 0.7186, 0.9036], ["Y", 0.5644, 0.5724, 0.7343], ["Y", 0.8589, 0.7297, 0.8692], ["O", 0.0152, 0.9246, 0.8336], ["O", 0.6341, 0.2703, 0.7054], ["La", 0.5036, 0.1257, 0.7426], ["Y", 0.1673, 0.9045, 0.8015], ["Y", 0.8131, 0.8585, 0.6736], ["O", 0.5226, 0.0144, 0.6495], ["O", 0.5072, 0.8896, 0.8546], ["O", 0.6847, 0.6929, 0.7781], ["O", 0.6717, 0.7221, 0.8398], ["O", 0.8764, 0.9925, 0.8822], ["O", 0.9255, 0.4568, 0.7858], ["Y", 0.5247, 0.7057, 0.8761], ["Y", 0.9906, 0.3121, 0.9316], ["Y", 0.2738, 0.2778, 0.8012], ["O", 0.1648, 0.3852, 0.6486], ["O", 0.9296, 0.3555, 0.6928], ["O", 0.3907, 0.4367, 0.7651], ["Y", 0.0222, 0.2131, 0.6766], ["La", 0.0708, 0.6705, 0.9263], ["O", 0.4993, 0.4991, 0.9595], ["O", 0.3038, 0.7656, 0.9053], ["O", 0.348, 0.1773, 0.9564], ["O", 0.98, 0.5566, 0.6454], ["O", 0.3738, 0.683, 0.7825], ["Y", 0.4554, 0.2718, 0.6769], ["Y", 0.7841, 0.9267, 0.9278], ["O", 0.3927, 0.6195, 0.7131], ["O", 0.8472, 0.5662, 0.8419], ["Y", 0.7823, 0.0185, 0.7356], ["O", 0.4355, 0.1239, 0.8864], ["O", 0.0254, 0.3885, 0.8396], ["O", 0.2281, 0.1019, 0.776], ["Y", 0.1864, 0.9409, 0.6775], ["Y", 0.2029, 0.4094, 0.7401], ["O", 0.3344, 0.9143, 0.7689], ["Y", 0.4391, 0.8015, 0.9417], ["O", 0.6183, 0.7932, 0.6492], ["O", 0.6311, 0.8031, 0.961], ["O", 0.2225, 0.7631, 0.827], ["Y", 0.8745, 0.419, 0.736], ["Y", 0.3197, 0.339, 0.9341], ["Y", 0.8924, 0.7516, 0.7395], ["O", 0.2376, 0.2428, 0.8477], ["Y", 0.1346, 0.0962, 0.7344], ["O", 0.7373, 0.5111, 0.7485], ["O", 0.5171, 0.0026, 0.9611], ["O", 0.1264, 0.2378, 0.905], ["Y", 0.3066, 0.8927, 0.8699], ["Y", 0.096, 0.0616, 0.874], ["O", 0.3453, 0.5674, 0.8386], ["O", 0.6573, 0.3284, 0.6468], ["O", 0.9391, 0.6149, 0.706], ["O", 0.7469, 0.1837, 0.7596], ["Y", 0.7218, 0.1903, 0.6711], ["O", 0.0665, 0.4788, 0.8981], ["O", 0.2465, 0.7725, 0.9664], ["O", 0.2561, 0.3156, 0.6999], ["O", 0.3089, 0.1086, 0.6471], ["O", 0.4432, 0.4078, 0.6411], ["O", 0.8284, 0.7016, 0.6468], ["O", 0.5332, 0.9415, 0.7245], ["Y", 0.3214, 0.7536, 0.7392], ["O", 0.3214, 0.6669, 0.6502], ["O", 0.7831, 0.0349, 0.6895], ["O", 0.0123, 0.1994, 0.7275], ["O", 0.9235, 0.964, 0.7608], ["Y", 0.1619, 0.5576, 0.8082], ["O", 0.2604, 0.7997, 0.6936], ["Y", 0.3751, 0.5068, 0.6704], ["Y", 0.8818, 0.4208, 0.8693], ["Y", 0.8798, 0.2498, 0.8016], ["O", 0.8758, 0.7072, 0.9601], ["O", 0.1212, 0.5489, 0.7356], ["Y", 0.7845, 0.538, 0.7968], ["O", 0.3917, 0.5093, 0.8992], ["O", 0.9943, 0.4795, 0.9593], ["O", 0.8727, 0.1948, 0.6425], ["O", 0.0086, 0.017, 0.651], ["O", 0.7891, 0.2285, 0.8995], ["O", 0.021, 0.9173, 0.7062], ["O", 0.8475, 0.1235, 0.9581], ["La", 0.5784, 0.1698, 0.928], ["Y", 0.5117, 0.237, 0.845], ["O", 0.5741, 0.4961, 0.6917], ["Y", 0.7254, 0.0567, 0.866], ["Y", 0.2024, 0.4108, 0.8708], ["O", 0.8415, 0.5581, 0.9016], ["O", 0.6069, 0.9156, 0.9078]]}, "structure_after_r2scan": {"lattice_angstrom": [[9.567, 5.524, 0.0], [-9.567, 5.524, 0.0], [0.0, 0.0, 46.219]], "sites_fractional": [["Ga", 0.9937, 0.5041, 0.6083], ["Ga", 0.167, 0.834, 0.5991], ["Ga", 0.0019, 0.0084, 0.6103], ["Ga", 0.166, 0.3442, 0.6088], ["Ga", 0.3324, 0.6682, 0.6093], ["Ga", 0.3304, 0.1668, 0.6089], ["Ga", 0.4952, 0.489, 0.6053], ["Ga", 0.6574, 0.8267, 0.609], ["Ga", 0.5042, 0.0042, 0.6091], ["Ga", 0.6637, 0.3326, 0.6065], ["Ga", 0.8312, 0.6711, 0.6076], ["Ga", 0.8384, 0.1704, 0.6048], ["N", 0.1664, 0.666, 0.5933], ["N", 0.3362, 0.0013, 0.5933], ["N", 0.1661, 0.1736, 0.5949], ["N", 0.3342, 0.5052, 0.5934], ["N", 0.4966, 0.8348, 0.5943], ["N", 0.4965, 0.3239, 0.5915], ["N", 0.6613, 0.6635, 0.5935], ["N", 0.8299, 0.9945, 0.5944], ["N", 0.6677, 0.1675, 0.5931], ["N", 0.8285, 0.5033, 0.5931], ["N", 0.0008, 0.8394, 0.594], ["N", 0.0026, 0.3436, 0.5924], ["Ga", 0.167, 0.664, 0.5505], ["Ga", 0.3367, 0.0029, 0.5506], ["Ga", 0.1667, 0.1682, 0.5522], ["Ga", 0.3329, 0.5006, 0.5514], ["Ga", 0.4996, 0.8335, 0.5519], ["Ga", 0.4997, 0.3318, 0.5504], ["Ga", 0.6655, 0.6664, 0.5514], ["Ga", 0.8325, 0.9983, 0.5518], ["Ga", 0.6665, 0.1668, 0.5511], ["Ga", 0.8325, 0.5001, 0.5512], ["Ga", 0.9979, 0.8345, 0.5507], ["Ga", 0.0013, 0.3353, 0.5509], ["N", 0.0, 0.5, 0.537], ["N", 0.1667, 0.8333, 0.537], ["N", 0.0, 0.0, 0.537], ["N", 0.1667, 0.3333, 0.537], ["N", 0.3333, 0.6667, 0.537], ["N", 0.3333, 0.1667, 0.537], ["N", 0.5, 0.5, 0.537], ["N", 0.6667, 0.8333, 0.537], ["N", 0.5, 0.0, 0.537], ["N", 0.6667, 0.3333, 0.537], ["N", 0.8333, 0.6667, 0.537], ["N", 0.8333, 0.1667, 0.537], ["Ga", 0.0, 0.5, 0.4947], ["Ga", 0.1667, 0.8333, 0.4947], ["Ga", 0.0, 0.0, 0.4947], ["Ga", 0.1667, 0.3333, 0.4947], ["Ga", 0.3333, 0.6667, 0.4947], ["Ga", 0.3333, 0.1667, 0.4947], ["Ga", 0.5, 0.5, 0.4947], ["Ga", 0.6667, 0.8333, 0.4947], ["Ga", 0.5, 0.0, 0.4947], ["Ga", 0.6667, 0.3333, 0.4947], ["Ga", 0.8333, 0.6667, 0.4947], ["Ga", 0.8333, 0.1667, 0.4947], ["N", 0.1667, 0.6667, 0.4808], ["N", 0.3333, 1.0, 0.4808], ["N", 0.1667, 0.1667, 0.4808], ["N", 0.3333, 0.5, 0.4808], ["N", 0.5, 0.8333, 0.4808], ["N", 0.5, 0.3333, 0.4808], ["N", 0.6667, 0.6667, 0.4808], ["N", 0.8333, 1.0, 0.4808], ["N", 0.6667, 0.1667, 0.4808], ["N", 0.8333, 0.5, 0.4808], ["N", 0.0, 0.8333, 0.4808], ["N", 1.0, 0.3333, 0.4808], ["Ga", 0.1667, 0.6667, 0.4385], ["Ga", 0.3333, 1.0, 0.4385], ["Ga", 0.1667, 0.1667, 0.4385], ["Ga", 0.3333, 0.5, 0.4385], ["Ga", 0.5, 0.8333, 0.4385], ["Ga", 0.5, 0.3333, 0.4385], ["Ga", 0.6667, 0.6667, 0.4385], ["Ga", 0.8333, 1.0, 0.4385], ["Ga", 0.6667, 0.1667, 0.4385], ["Ga", 0.8333, 0.5, 0.4385], ["Ga", 0.0, 0.8333, 0.4385], ["Ga", 1.0, 0.3333, 0.4385], ["N", 0.0, 0.5, 0.4246], ["N", 0.1667, 0.8333, 0.4246], ["N", 0.0, 0.0, 0.4246], ["N", 0.1667, 0.3333, 0.4246], ["N", 0.3333, 0.6667, 0.4246], ["N", 0.3333, 0.1667, 0.4246], ["N", 0.5, 0.5, 0.4246], ["N", 0.6667, 0.8333, 0.4246], ["N", 0.5, 0.0, 0.4246], ["N", 0.6667, 0.3333, 0.4246], ["N", 0.8333, 0.6667, 0.4246], ["N", 0.8333, 0.1667, 0.4246], ["Ga", 0.0, 0.5, 0.3823], ["Ga", 0.1667, 0.8333, 0.3823], ["Ga", 0.0, 0.0, 0.3823], ["Ga", 0.1667, 0.3333, 0.3823], ["Ga", 0.3333, 0.6667, 0.3823], ["Ga", 0.3333, 0.1667, 0.3823], ["Ga", 0.5, 0.5, 0.3823], ["Ga", 0.6667, 0.8333, 0.3823], ["Ga", 0.5, 0.0, 0.3823], ["Ga", 0.6667, 0.3333, 0.3823], ["Ga", 0.8333, 0.6667, 0.3823], ["Ga", 0.8333, 0.1667, 0.3823], ["N", 0.1667, 0.6667, 0.3684], ["N", 0.3333, 1.0, 0.3684], ["N", 0.1667, 0.1667, 0.3684], ["N", 0.3333, 0.5, 0.3684], ["N", 0.5, 0.8333, 0.3684], ["N", 0.5, 0.3333, 0.3684], ["N", 0.6667, 0.6667, 0.3684], ["N", 0.8333, 1.0, 0.3684], ["N", 0.6667, 0.1667, 0.3684], ["N", 0.8333, 0.5, 0.3684], ["N", 0.0, 0.8333, 0.3684], ["N", 1.0, 0.3333, 0.3684], ["H", 0.3333, 1.0, 0.3464], ["H", 0.1667, 0.1667, 0.3464], ["H", 0.3333, 0.5, 0.3464], ["H", 0.5, 0.8333, 0.3464], ["H", 0.6667, 0.6667, 0.3464], ["H", 0.6667, 0.1667, 0.3464], ["H", 0.8333, 0.5, 0.3464], ["H", 0.0, 0.8333, 0.3464], ["H", 1.0, 0.3333, 0.3464], ["Ga", 0.9949, 0.4923, 0.9989], ["Ga", 0.1829, 0.8242, 0.0016], ["Ga", 0.0049, 0.0005, 0.0071], ["Ga", 0.1674, 0.3377, 1.0], ["Ga", 0.3207, 0.67, 0.0025], ["Ga", 0.3389, 0.1681, 0.9958], ["Ga", 0.5018, 0.5009, 0.9987], ["Ga", 0.6628, 0.8249, 0.9995], ["Ga", 0.5056, 0.0025, 0.9996], ["Ga", 0.6688, 0.3404, 0.9972], ["Ga", 0.8448, 0.6729, 0.9993], ["Ga", 0.8355, 0.1592, 0.997], ["N", 0.1527, 0.6531, 0.0178], ["N", 0.3375, 0.0015, 0.0128], ["N", 0.1722, 0.1699, 0.0129], ["N", 0.3357, 0.5065, 0.0131], ["N", 0.4991, 0.8322, 0.014], ["N", 0.4997, 0.3327, 0.0131], ["N", 0.6723, 0.6651, 0.0135], ["N", 0.8322, 0.993, 0.0138], ["N", 0.6735, 0.1714, 0.0118], ["N", 0.8342, 0.5018, 0.0133], ["N", 0.0147, 0.8367, 0.0135], ["N", 0.9964, 0.3265, 0.0135], ["Ga", 0.1644, 0.6643, 0.0582], ["Ga", 0.3345, 0.0015, 0.0555], ["Ga", 0.1702, 0.1695, 0.0562], ["Ga", 0.3344, 0.5013, 0.0557], ["Ga", 0.5, 0.8335, 0.0562], ["Ga", 0.5006, 0.3333, 0.0551], ["Ga", 0.6671, 0.6658, 0.0556], ["Ga", 0.8312, 0.9996, 0.0565], ["Ga", 0.6683, 0.1686, 0.0548], ["Ga", 0.8333, 0.4996, 0.0554], ["Ga", 0.0015, 0.8314, 0.0567], ["Ga", 0.999, 0.3327, 0.0555], ["N", 0.0, 0.5, 0.07], ["N", 0.1667, 0.8333, 0.07], ["N", 0.0, 0.0, 0.07], ["N", 0.1667, 0.3333, 0.07], ["N", 0.3333, 0.6667, 0.07], ["N", 0.3333, 0.1667, 0.07], ["N", 0.5, 0.5, 0.07], ["N", 0.6667, 0.8333, 0.07], ["N", 0.5, 0.0, 0.07], ["N", 0.6667, 0.3333, 0.07], ["N", 0.8333, 0.6667, 0.07], ["N", 0.8333, 0.1667, 0.07], ["Ga", 0.0, 0.5, 0.1124], ["Ga", 0.1667, 0.8333, 0.1124], ["Ga", 0.0, 0.0, 0.1124], ["Ga", 0.1667, 0.3333, 0.1124], ["Ga", 0.3333, 0.6667, 0.1124], ["Ga", 0.3333, 0.1667, 0.1124], ["Ga", 0.5, 0.5, 0.1124], ["Ga", 0.6667, 0.8333, 0.1124], ["Ga", 0.5, 0.0, 0.1124], ["Ga", 0.6667, 0.3333, 0.1124], ["Ga", 0.8333, 0.6667, 0.1124], ["Ga", 0.8333, 0.1667, 0.1124], ["N", 0.1667, 0.6667, 0.1262], ["N", 0.3333, 1.0, 0.1262], ["N", 0.1667, 0.1667, 0.1262], ["N", 0.3333, 0.5, 0.1262], ["N", 0.5, 0.8333, 0.1262], ["N", 0.5, 0.3333, 0.1262], ["N", 0.6667, 0.6667, 0.1262], ["N", 0.8333, 1.0, 0.1262], ["N", 0.6667, 0.1667, 0.1262], ["N", 0.8333, 0.5, 0.1262], ["N", 0.0, 0.8333, 0.1262], ["N", 1.0, 0.3333, 0.1262], ["Ga", 0.1667, 0.6667, 0.1686], ["Ga", 0.3333, 1.0, 0.1686], ["Ga", 0.1667, 0.1667, 0.1686], ["Ga", 0.3333, 0.5, 0.1686], ["Ga", 0.5, 0.8333, 0.1686], ["Ga", 0.5, 0.3333, 0.1686], ["Ga", 0.6667, 0.6667, 0.1686], ["Ga", 0.8333, 1.0, 0.1686], ["Ga", 0.6667, 0.1667, 0.1686], ["Ga", 0.8333, 0.5, 0.1686], ["Ga", 0.0, 0.8333, 0.1686], ["Ga", 1.0, 0.3333, 0.1686], ["N", 0.0, 0.5, 0.1824], ["N", 0.1667, 0.8333, 0.1824], ["N", 0.0, 0.0, 0.1824], ["N", 0.1667, 0.3333, 0.1824], ["N", 0.3333, 0.6667, 0.1824], ["N", 0.3333, 0.1667, 0.1824], ["N", 0.5, 0.5, 0.1824], ["N", 0.6667, 0.8333, 0.1824], ["N", 0.5, 0.0, 0.1824], ["N", 0.6667, 0.3333, 0.1824], ["N", 0.8333, 0.6667, 0.1824], ["N", 0.8333, 0.1667, 0.1824], ["Ga", 0.0, 0.5, 0.2248], ["Ga", 0.1667, 0.8333, 0.2248], ["Ga", 0.0, 0.0, 0.2248], ["Ga", 0.1667, 0.3333, 0.2248], ["Ga", 0.3333, 0.6667, 0.2248], ["Ga", 0.3333, 0.1667, 0.2248], ["Ga", 0.5, 0.5, 0.2248], ["Ga", 0.6667, 0.8333, 0.2248], ["Ga", 0.5, 0.0, 0.2248], ["Ga", 0.6667, 0.3333, 0.2248], ["Ga", 0.8333, 0.6667, 0.2248], ["Ga", 0.8333, 0.1667, 0.2248], ["N", 0.1667, 0.6667, 0.2386], ["N", 0.3333, 1.0, 0.2386], ["N", 0.1667, 0.1667, 0.2386], ["N", 0.3333, 0.5, 0.2386], ["N", 0.5, 0.8333, 0.2386], ["N", 0.5, 0.3333, 0.2386], ["N", 0.6667, 0.6667, 0.2386], ["N", 0.8333, 1.0, 0.2386], ["N", 0.6667, 0.1667, 0.2386], ["N", 0.8333, 0.5, 0.2386], ["N", 0.0, 0.8333, 0.2386], ["N", 1.0, 0.3333, 0.2386], ["H", 0.3333, 1.0, 0.2607], ["H", 0.1667, 0.1667, 0.2607], ["H", 0.3333, 0.5, 0.2607], ["H", 0.5, 0.8333, 0.2607], ["H", 0.6667, 0.6667, 0.2607], ["H", 0.6667, 0.1667, 0.2607], ["H", 0.8333, 0.5, 0.2607], ["H", 0.0, 0.8333, 0.2607], ["H", 1.0, 0.3333, 0.2607], ["O", 0.123, 0.3498, 0.7872], ["O", 0.7675, 0.0339, 0.8157], ["Y", 0.5108, 0.6006, 0.8054], ["La", 0.4867, 0.9187, 0.8069], ["Y", 0.1076, 0.5804, 0.682], ["Y", 0.7843, 0.5247, 0.6729], ["O", 0.5276, 0.4081, 0.8139], ["O", 0.3864, 0.0571, 0.8261], ["Y", 0.7063, 0.5751, 0.9358], ["Y", 0.8466, 0.889, 0.8046], ["Y", 0.4862, 0.8461, 0.6776], ["O", 0.9689, 0.7582, 0.7845], ["O", 0.1728, 0.3527, 0.9609], ["O", 0.098, 0.8728, 0.8874], ["O", 0.3257, 0.1026, 0.7096], ["O", 0.7188, 0.2476, 0.8394], ["O", 0.6737, 0.3668, 0.9575], ["O", 0.7321, 0.7867, 0.7181], ["O", 0.7144, 0.7269, 0.9032], ["Y", 0.5695, 0.579, 0.7343], ["Y", 0.8685, 0.7402, 0.8695], ["O", 0.0227, 0.9391, 0.8335], ["O", 0.6375, 0.2777, 0.7052], ["La", 0.5074, 0.1318, 0.7427], ["Y", 0.1742, 0.9174, 0.8016], ["Y", 0.8164, 0.8608, 0.6739], ["O", 0.5263, 0.0157, 0.6493], ["O", 0.5114, 0.8984, 0.8546], ["O", 0.6923, 0.7008, 0.778], ["O", 0.6803, 0.7333, 0.8394], ["O", 0.8828, 0.0044, 0.882], ["O", 0.9308, 0.467, 0.7858], ["Y", 0.5341, 0.7156, 0.8753], ["Y", 0.9935, 0.3186, 0.9319], ["Y", 0.2807, 0.29, 0.8019], ["O", 0.168, 0.3821, 0.6481], ["O", 0.9298, 0.3613, 0.6927], ["O", 0.3953, 0.4485, 0.7655], ["Y", 0.0231, 0.2161, 0.6767], ["La", 0.0774, 0.677, 0.9268], ["O", 0.5027, 0.5023, 0.9592], ["O", 0.3079, 0.7845, 0.9064], ["O", 0.3453, 0.178, 0.9564], ["O", 0.9844, 0.5607, 0.6453], ["O", 0.3816, 0.696, 0.7828], ["Y", 0.4603, 0.2759, 0.677], ["Y", 0.7925, 0.9364, 0.9273], ["O", 0.3976, 0.6275, 0.7127], ["O", 0.8461, 0.5713, 0.8425], ["Y", 0.7896, 0.0289, 0.736], ["O", 0.4442, 0.1378, 0.8861], ["O", 0.0318, 0.4017, 0.8402], ["O", 0.2354, 0.1154, 0.7761], ["Y", 0.19, 0.9463, 0.6782], ["Y", 0.206, 0.4172, 0.7407], ["O", 0.3358, 0.922, 0.7686], ["Y", 0.4486, 0.8, 0.9404], ["O", 0.6244, 0.8003, 0.6489], ["O", 0.6423, 0.8071, 0.9603], ["O", 0.228, 0.7761, 0.8273], ["Y", 0.878, 0.4264, 0.7364], ["Y", 0.3227, 0.3441, 0.9343], ["Y", 0.8971, 0.7613, 0.74], ["O", 0.245, 0.257, 0.8483], ["Y", 0.1403, 0.1061, 0.7346], ["O", 0.7441, 0.5203, 0.7485], ["O", 0.5172, 0.001, 0.9602], ["O", 0.1316, 0.2494, 0.9049], ["Y", 0.3125, 0.9063, 0.8698], ["Y", 0.1023, 0.0737, 0.8738], ["O", 0.3519, 0.5764, 0.8387], ["O", 0.66, 0.3297, 0.6468], ["O", 0.945, 0.6249, 0.7056], ["O", 0.7514, 0.1936, 0.7597], ["Y", 0.7228, 0.191, 0.6718], ["O", 0.0714, 0.4891, 0.8988], ["O", 0.268, 0.7523, 0.9696], ["O", 0.2568, 0.3197, 0.7007], ["O", 0.3116, 0.1108, 0.6471], ["O", 0.4487, 0.4131, 0.6414], ["O", 0.8268, 0.7005, 0.6468], ["O", 0.5377, 0.949, 0.7243], ["Y", 0.3278, 0.762, 0.7393], ["O", 0.3247, 0.668, 0.6501], ["O", 0.7886, 0.0393, 0.6898], ["O", 0.015, 0.2078, 0.728], ["O", 0.9284, 0.9721, 0.7608], ["Y", 0.1703, 0.57, 0.809], ["O", 0.2658, 0.8063, 0.6933], ["Y", 0.375, 0.5068, 0.6708], ["Y", 0.8862, 0.4297, 0.8699], ["Y", 0.8858, 0.262, 0.8021], ["O", 0.8846, 0.7116, 0.9603], ["O", 0.1262, 0.5571, 0.7351], ["Y", 0.7907, 0.5495, 0.7969], ["O", 0.3955, 0.5277, 0.9006], ["O", 0.9974, 0.4851, 0.9595], ["O", 0.8731, 0.1984, 0.6427], ["O", 0.0091, 0.0189, 0.6506], ["O", 0.7927, 0.2365, 0.8995], ["O", 0.0253, 0.9275, 0.7063], ["O", 0.8525, 0.1278, 0.958], ["La", 0.58, 0.1733, 0.928], ["Y", 0.5204, 0.2514, 0.8449], ["O", 0.5761, 0.4992, 0.6919], ["Y", 0.7296, 0.0654, 0.8658], ["Y", 0.2083, 0.4232, 0.8715], ["O", 0.8527, 0.5706, 0.9021], ["O", 0.6141, 0.92, 0.9067]]}, "definitions": "The barrier for holes is the channel's valence edge less the insulator's, and that for electrons is the insulator's conduction edge less the channel's. By our own rule, the glass's valence edge passes over one filled level for every 20 anions, which in oxides usually puts it 0.2 to 0.7 eV under the highest, and with nitrogen can put it further. Its conduction edge passes over up to as many empty levels that are spread over fewer than ten atoms.", "run_times": ["r²SCAN and HSE06 on the channel's crystal (4 atoms): 11 s on 16 vCPUs (Intel Xeon).", "melt, quench and vibrations of the glass with PET-MAD, 6 runs (100 atoms): 885 to 1,551 s each on 4 vCPUs (AMD EPYC, Intel Xeon).", "r²SCAN relaxation of the glass in the DFT code, 6 runs (100 atoms): 104 to 495 s each on 16 vCPUs (AMD EPYC, Intel Xeon).", "levels of the glass in the DFT code, once with HSE06 and twice with dielectric-dependent PBE0, 6 runs (100 atoms): 211 to 516 s each on 16 vCPUs (AMD EPYC, Intel Xeon).", "melt and quench of the insulator on the channel with PET-MAD, 10 runs (277 atoms): 616 to 2,309 s each on 16 vCPUs (AMD EPYC, Intel Xeon).", "r²SCAN relaxation of the stack in the DFT code, 10 runs (367 atoms): 325 to 949 s each on 16 vCPUs (AMD EPYC, Intel Xeon)."]}